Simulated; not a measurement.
{"formula": "As2Se3", "space_group": "P2_1/c", "property": "a dopant's or impurity's charge states, levels and formation energy", "of": {"defect": "S on Se's site", "site": ["Se", "4e", 0.1281, 0.6193, 0.5974]}, "series": ["Guests on Se's site in As2Se3 (P2_1/c)", "S on Se's site in different crystals"], "results": {"r²SCAN+rVV10": {"method": {"name": "r²SCAN+rVV10 supercell at one k-point, searched from several starting structures in PBEsol, corrected for its size, and set against HSE06's band edges, with the energies of the states that are stable or nearly so from a larger supercell of 120 atoms at four k-points", "program": "VASP 6.6.1 for the supercells and the alignment of the band edges, and our DFT code for the host's permittivities, gap in HSE06 and competing phases, with our own scripts for the search, the relaxations and the size correction", "known_error": "As it's run here, against 16 measured levels of s and p elements on a site (12 in Si or Ge), this method was 0.09 eV off on average, or 7% of the gap (34% at worst), where guessing mid-gap is 31% off. That passed our mark. It gave no value for 2 more. The tests of the method as it's run here weren't blind: the calculation, and our rules for which values count, were refined after results on those cases had been seen, though nothing was fitted to them. Formation energies were checked only for 8 interstitial 3d metals in Si, and were 0.43 eV (16%) from measured ones on average, and mostly too low.", "formation_energies": "They are VASP's, all lowered by 0.01 eV, which is our DFT code's difference from it on single points at a charge of 0, each with its own elements. That is because VASP's PAW files here are lighter."}, "values": {"host_band_gap_in_HSE06_eV": 2.0, "stable_charges": [0], "transition_levels": [], "formation_energy_with_fermi_level_at_valence_band_top_eV": {"+2": 0.4, "0": -0.01, "-1": 2.14, "-2": 4.36}, "formation_energy_with_fermi_level_in_mid_gap_eV": -0.01, "growth_for_these_energies": {"favours_the_defect": "most", "chemical_potentials_from_elements_at_0_K_eV": {"S": -0.28, "Se": -0.2}, "in_equilibrium_with": ["solid As₂SeS₂ from our own calculations"]}}, "bader_charges": {"method": "Bader's partition of r²SCAN+rVV10's density in our DFT code, on VASP's structures and spins, in units of e. They are usually much smaller than formal charges.", "by_the_cell's_charge": {"0": {"guest": -0.57, "atom_that_it_replaces": -0.33, "nearest_neighbours": [{"element": "As", "count": 2, "mean_charge": 0.65, "in_the_perfect_crystal": 0.54}]}}}, "second_code": {"method": "Our DFT code repeated the stable states in r²SCAN+rVV10 as single points on VASP's structures and spins, with its own PAW files and its own energies of the elements. It then searched each for a lower electronic state, with the spin free and the atoms held. The structures, the band edges, any change in a larger supercell and any hydrogen-like estimate are taken from the first calculation, so those aren't checked.", "formation_energy_from_the_elements_in_mid_gap": {"VASP_eV": -0.08, "dft_eV": -0.09}, "search_by_charge": {"0": "It found no state more than 0.05 eV lower."}}}, "HSE06": {"method": {"name": "HSE06 supercell at one k-point, with the atoms relaxed from where r²SCAN+rVV10 left them after a search in PBEsol, and corrected for its size, with r²SCAN+rVV10's changes of energy in a larger supercell of 120 atoms at four k-points", "program": "Our DFT code, after the semilocal runs in VASP 6.6.1, with our own scripts for the search, the relaxations and the size correction", "known_error": "As it's run here, against 18 measured levels of s and p elements on a site (13 in Si or Ge), this method was 0.08 eV off on average, or 9% of the gap (36% at worst), and mostly too high, where guessing mid-gap is 32% off. That passed our mark. The tests of the method as it's run here weren't blind: the calculation, and our rules for which values count, were refined after results on those cases had been seen, though nothing was fitted to them."}, "values": {"host_band_gap_eV": 2.04, "stable_charges": [0], "transition_levels": []}}, "DD-RSH-CAM": {"method": {"name": "DD-RSH-CAM supercell at one k-point, with the atoms relaxed from where r²SCAN+rVV10 left them after a search in PBEsol, and corrected for its size, with r²SCAN+rVV10's changes of energy in a larger supercell of 120 atoms at four k-points", "program": "Our DFT code, after the semilocal runs in VASP 6.6.1, with our own scripts for the search, the relaxations and the size correction", "known_error": "As it's run here, against 16 measured levels of s and p elements on a site (13 in Si or Ge), this method was 0.10 eV off on average, or 10% of the gap (42% at worst), and mostly too high, where guessing mid-gap is 31% off. That passed our mark. It gave no value for 2 more. The tests of the method as it's run here weren't blind: the calculation, and our rules for which values count, were refined after results on those cases had been seen, though nothing was fitted to them."}, "values": {"host_band_gap_eV": 2.16, "stable_charges": [0], "further_charges_may_be_stable": true, "transition_levels": []}}}, "agreement": "The functionals r²SCAN+rVV10, HSE06 and DD-RSH-CAM agree that this defect stays neutral, with no donor or acceptor level. Further charges may be stable in DD-RSH-CAM. These results aren't independent: the hybrids start from r²SCAN+rVV10's structures and spins, or from each other's, and try no other charge, and r²SCAN+rVV10 takes HSE06's band edges.", "formation_energy_from_the_elements_in_mid_gap": {"about": "The guest comes from its element at 0 K, and any atom that it replaces returns to its own, so no compound limits their chemical potentials. The Fermi level is in the middle of HSE06's gap, and each method has its own lowest charge there. The elements have r²SCAN's structures and magnetic orders in each method, but for weak moments and moves worth under 0.05 eV, and any change that r²SCAN found in a larger supercell is added in each. Unless it's noted otherwise, the r²SCAN and rev-vdW-DF2 values are VASP's, shifted by our DFT code's difference from it on single points in r²SCAN. The HSE06 value comes from the same code and supercells as its levels, with no dispersion forces. The rev-vdW-DF2 value comes from single points in VASP on r²SCAN's structures and spins, at each charge within 0.5 eV of the lowest in r²SCAN. HSE06's and rev-vdW-DF2's formation energies haven't been checked against measurements.", "r²SCAN+rVV10": {"program": "VASP, shifted towards our DFT code", "charge": 0, "energy_eV": -0.09}, "HSE06": {"program": "our DFT code", "charge": 0, "energy_eV": -0.07, "by_charge_with_fermi_level_at_valence_band_top_eV": {"0": -0.07}}, "rev-vdW-DF2": {"program": "VASP, shifted towards our DFT code", "charge": 0, "energy_eV": -0.1}, "agreement": {"on_the_sign": "too near zero to tell", "spread_eV": 0.03}}, "explaining_quantities": {"about": "These are for the first supercell, and the charges that came out stable, except those whose energy is only an estimate. Each functional relaxes from the last one's structure, and stops once it's predicted to gain under 8 meV more (16 in r²SCAN, after its first step), so distances may be a few hundredths of an Å off its own minimum, or still the last one's. One k-point can split bonds that should be equal, by as much as 6% for a soft centre in a narrow gap, and so a splitting of that size doesn't show a real distortion. A guest's move off its site may be false too. Orbitals are Kohn–Sham ones at the supercell's one k-point, which misses the band edges, and count from that functional's own valence-band top with no correction for the cell's charge, so they aren't transition levels. The nearest atoms needn't all be bonded.", "host_band_edges_on_r²SCAN+rVV10's_structure_with_the_mean_potentials_aligned": {"r²SCAN+rVV10": {"valence_band_top_eV": 0.0, "conduction_band_bottom_eV": 1.48}, "HSE06": {"valence_band_top_eV": -0.25, "conduction_band_bottom_eV": 1.75}}, "host_static_permittivity_in_r²SCAN_principal_values": [7.4, 12.0, 14.9], "r²SCAN+rVV10": {"moments_and_shares": "within VASP's atomic spheres", "nearest_atoms_of_the_replaced_atom_Å": {"As": [2.4, 2.42]}, "by_charge": {"0": {"no_atom_moved_in_this_functional": true, "nearest_atoms_Å": {"As": [2.26, 2.27]}, "guest_off_its_site_Å": 0.12, "largest_move_of_a_host_atom_Å": 0.11, "the_cell's_moment_μB": 0, "highest_filled_orbital": {"eV": -0.17, "percent_on_the_guest": 1}, "lowest_empty_orbital": {"eV": 1.59, "percent_on_the_guest": 1}}}}, "HSE06": {"moments_and_shares": "Hirshfeld's and Voronoi's, in our DFT code", "nearest_atoms_of_the_replaced_atom_Å": {"As": [2.38, 2.41]}, "by_charge": {"0": {"no_atom_moved_in_this_functional": true, "nearest_atoms_Å": {"As": [2.24, 2.26]}, "guest_off_its_site_Å": 0.12, "largest_move_of_a_host_atom_Å": 0.11, "the_cell's_moment_μB": 0, "highest_filled_orbital": {"eV": -0.18, "percent_on_the_guest": 1}, "lowest_empty_orbital": {"eV": 2.17, "percent_on_the_guest": 1}}}}, "DD-RSH-CAM": {"moments_and_shares": "Hirshfeld's and Voronoi's, in our DFT code", "nearest_atoms_of_the_replaced_atom_Å": {"As": [2.38, 2.41]}, "by_charge": {"0": {"no_atom_moved_in_this_functional": true, "nearest_atoms_Å": {"As": [2.24, 2.26]}, "guest_off_its_site_Å": 0.12, "largest_move_of_a_host_atom_Å": 0.11, "the_cell's_moment_μB": 0, "highest_filled_orbital": {"eV": -0.19, "percent_on_the_guest": 1}, "lowest_empty_orbital": {"eV": 2.31, "percent_on_the_guest": 1}}, "-1": {"is_settled": false, "nearest_atoms_Å": {"As": [2.23, 2.3]}, "guest_off_its_site_Å": 0.21, "largest_move_of_a_host_atom_Å": 0.25, "the_cell's_moment_μB": 1, "moment_on_the_guest_μB": 0.04, "highest_filled_orbital": {"eV": 1.69, "percent_on_the_guest": 4}, "lowest_empty_orbital": {"eV": 2.2, "percent_on_the_guest": 3}}}}}, "structure": {"host": {"relaxed_in": "r²SCAN+rVV10", "relaxed_by": "our DFT code", "cell": {"a": 4.322, "b": 9.996, "c": 12.807, "beta": 109.2}, "sites": [["As", "4e", 0.108, 0.1757, 0.4892], ["As", "4e", 0.3747, 0.1973, 0.7645], ["Se", "4e", 0.1281, 0.6193, 0.5974], ["Se", "4e", 0.3178, 0.0911, 0.3468], ["Se", "4e", 0.4401, 0.702, 0.3782]], "starting_structure": "a measured one from the Crystallography Open Database"}, "defect_in_r²SCAN+rVV10": {"supercell_vectors_Å": [[0.0, 9.996, 0.0], [0.104, 0.0, 12.094], [12.967, 0.0, 0.006]], "the_16_nearest_atoms_from_the_guest_by_charge_Å": {"0": [["As", -0.61, 1.91, -1.04], ["As", 1.5, 0.65, 1.58], ["As", -2.74, 0.66, 1.66], ["Se", -2.01, 0.7, -2.66], ["Se", -0.28, -2.47, -2.34], ["Se", -2.14, 2.77, 0.65], ["Se", 2.17, 2.77, 0.65], ["Se", 2.28, 0.71, -2.68], ["Se", -0.21, -2.22, 2.99], ["Se", 0.16, 1.67, 3.35], ["Se", 1.79, -3.33, 0.28], ["Se", -2.54, -3.32, 0.28], ["As", 3.69, 1.93, -1.07], ["Se", -4.3, -0.11, -0.02], ["Se", 4.35, -0.12, -0.03], ["As", 0.38, -4.54, -1.33]]}}}, "notes": {"on all the methods": ["Charges from +2 to −2 were calculated, in a supercell of 60 atoms whose images lie 10.0 Å apart. There, at one mean-value k-point, away from Γ, VASP relaxed 129 defect structures with PBEsol, and then, with r²SCAN+rVV10, the best at each charge that the defect held. A relaxation stops, often at its first step in the second functional, once it is predicted to gain under 4 meV more in the first or 8 meV in the second (16 after its first step), and that gain is counted. One that runs out of steps may have up to 50 meV left. The size correction (after Kumagai and Oba) uses a static permittivity of 7.4 to 14.9 by axis. Of the structures in PBEsol, 40 began from random distortions on the reported site, at charges of +2, 0, −1 and −2, and 14 of these came to no usable end. Where PBEsol left other forms near the best there, the lowest few were relaxed in r²SCAN+rVV10 too. Last, two in PBEsol began from the best structure of a nearby charge. That stage found no clearly lower state that is counted. Since the first supercell's size can decide between close structures, one more of them, at a charge of −1, was relaxed in r²SCAN+rVV10 in a larger one too. No clearly lower state came of that. Each of three sites of Se had its own search through the charges. The numbers here are for the site Se1, on which the defect costs least in r²SCAN+rVV10, to within 0.1 eV, in mid-gap.", "The levels on the other sites are only for information, and are from r²SCAN+rVV10's energies in the first supercell, counted from HSE06's valence-band top. On Se2 it costs 0.07 eV more in mid-gap, and has no level in the gap. On Se3 it costs 0.12 eV more in mid-gap, and has no level in the gap.", "An electron that might trap itself beside it wasn't sought.", "Only the nearest neighbours are listed, so longer bonds may be left out.", "An element's sites are numbered in the order in which the structure lists them.", "Every value leaves out spin–orbit coupling, which in r²SCAN+rVV10 hardly changes the host's gap.", "The host was relaxed with its symmetry kept. On a coarser k-mesh that both codes took, VASP's gap with the supercell's PAW files differs from our DFT code's in HSE06 by −0.006 eV (−0.3%), and in DD-RSH-CAM by +0.011 eV (+0.5%).", "DD-RSH-CAM's share of exact exchange comes from the electronic permittivity in r²SCAN, and wasn't made self-consistent. Fitted to the screening in the random-phase approximation on r²SCAN's bands, its inverse range is 1.20 Å⁻¹.", "The search can still miss a lower structure. In 91 settled defects of a random sample, twelve further random starting structures at each charge that they held lowered the least energy at some Fermi level by over 0.1 eV in 11, in r²SCAN's first supercell. The median of those falls was 0.4 eV (17% of the gap), and the largest 1.9 eV. Counting unstable charges too, 27 of 424 states fell by over 0.1 eV. This record's values include no such further random structures.", "To scale any error here, 0.1 eV is 5% of this crystal's gap in HSE06. The tests and other runs of ours that the methods' notes cite mostly used earlier builds of the programs."], "on r²SCAN+rVV10": ["Aligned by the mean electrostatic potential, HSE06's valence-band top lies 0.25 eV below r²SCAN+rVV10's, and its conduction-band bottom 0.26 eV above r²SCAN+rVV10's, whose gap is 1.48 eV with the supercell's settings. Unless it is said below, a deep level stays put while those edges move, so its depth changes by that edge's shift.", "With r²SCAN+rVV10, VASP also relaxed the states that are stable or nearly so in a larger supercell, of 120 atoms whose images lie 15.7 Å apart, and corrected them likewise. That changed their energies by +0.01 eV at 0 and −0.01 eV at −1. In that cell they and the perfect crystal were last relaxed with four k-points in place of one, which by itself changed their energies by up to 0.01 eV, except that a state with a trapped or a widely spread carrier kept one, and takes that change from a state without it. The results include those changes, while the structures are the first cell's. Any other charge takes the change of the nearest one that was repeated. Counting from the valence-band top, the first cell alone gave no level in the gap.", "The defect is neutral at every Fermi level, with no level in the gap. No positive state was found to be stable in the gap (though the crossing (+2/0) lies only 0.21 eV inside the valence band). No negative state was found to be stable in the gap (though the crossing (0/−1) lies only 0.15 eV inside the conduction band).", "At a charge of 0, it has 2 As at 2.27 Å, where Se had 2 As at 2.39 to 2.42 Å.", "At a charge of −2 it or the atoms near it can rearrange, but the best such structure that was found misses being stable by 0.38 eV where it comes nearest: it has 2 As at 2.21 to 2.42 Å, where Se had 2 As at 2.39 to 2.42 Å, and lies 0.3 Å off the site.", "When neutral it costs about nothing, so it mixes freely with the host.", "At a charge of −1, where it isn't stable, the last carriers may be the band's own, which only so small a cell holds near the defect.", "The chemical potentials rest on energies at 0 K in r²SCAN+rVV10, by our DFT code, of the elements, the host and any competing phases, each relaxed within its symmetry and searched for lower magnetic states in small cells. Those phases were picked from lists of known and predicted crystals by earlier calculations and learned potentials' estimates, so one may have been missed. Unmeasured cells that seem to be only the host with a little of the guest weren't counted.", "The formation energy depends only on the difference between the two chemical potentials, and other pairs may give the same.", "The potentials depend on a compound of which our lists have no measured structure. If it isn't really so stable, the defect would usually cost less."], "on HSE06": ["Our DFT code then relaxed the perfect cell and four of the defect's structures in HSE06, on the same lattice but without dispersion forces. The perfect cell's atoms moved by up to 0.03 Å, which gained 0.11 eV, and the defect's structures were given the same moves beforehand. The valence-band top and the gap of 2.04 eV are HSE06's by our DFT code for the crystal's own cell, whose atoms were relaxed likewise, but on a k-mesh and with its symmetry kept. That widened the gap by 0.04 eV.", "At each structure's end our DFT code searched for a lower electronic state, with the net spin free. The atoms were held in that search, so it can miss a state that is lower only once they have moved. For the states that count it found none more than 0.03 eV lower.", "With r²SCAN+rVV10, VASP also relaxed the states that are stable or nearly so in a larger supercell, of 120 atoms whose images lie 15.7 Å apart, and corrected them likewise. That changed their energies by +0.01 eV at 0 and −0.01 eV at −1. In that cell they and the perfect crystal were last relaxed with four k-points in place of one, which by itself changed their energies by up to 0.01 eV, except that a state with a trapped or a widely spread carrier kept one, and takes that change from a state without it. HSE06 wasn't run in that cell, and its energies at those charges are given the same changes. Any other charge takes the change of the nearest one that was repeated.", "The defect is neutral at every Fermi level, with no level found in the gap. No positive state was found to be stable in the gap (though the crossing (+2/0) lies only 0.15 eV inside the valence band). No negative state was found to be stable in the gap (though the crossing (0/−1) lies only 0.07 eV inside the conduction band).", "Counting from the valence-band top, the study from r²SCAN+rVV10's energies, in HSE06's gap of 2.00 eV on r²SCAN's structure, has no level in the gap.", "At a charge of 0, it has 2 As at 2.25 Å, where Se had 2 As at 2.38 to 2.41 Å.", "At a charge of −2 it can rearrange, but the best such structure that was found misses being stable by 0.13 eV where it comes nearest: it has 2 As at 2.19 to 2.39 Å, where Se had 2 As at 2.38 to 2.41 Å, and lies 0.3 Å off the site.", "The defect's own relaxation in HSE06 gained 0.04 eV at +2, 0.00 eV at 0, 0.02 eV at −1 and 0.03 eV at −2."], "on DD-RSH-CAM": ["Our DFT code then relaxed the perfect cell and four of the defect's structures in DD-RSH-CAM, on the same lattice but without dispersion forces. The perfect cell's atoms moved by up to 0.03 Å, which gained 0.12 eV, and the defect's structures were given the same moves beforehand. The valence-band top and the gap of 2.16 eV are DD-RSH-CAM's by our DFT code for the crystal's own cell, whose atoms were relaxed likewise, but on a k-mesh and with its symmetry kept. That widened the gap by 0.04 eV. DD-RSH-CAM's share of exact exchange falls from 100% at short range to 11% at long range, which is the inverse of the crystal's electronic permittivity, and is half way between at 0.4 Å.", "A carrier is widely spread in the hybrid. Such an electron's level is less sure. The levels beside a charge of −1 aren't settled.", "A charge of −1 isn't counted, since its last carriers are probably the band's own, which only so small a cell holds near the defect.", "At each structure's end our DFT code searched for a lower electronic state, with the net spin free. The atoms were held in that search, so it can miss a state that is lower only once they have moved. For the states that count it found none more than 0.03 eV lower.", "With r²SCAN+rVV10, VASP also relaxed the states that are stable or nearly so in a larger supercell, of 120 atoms whose images lie 15.7 Å apart, and corrected them likewise. That changed their energies by +0.01 eV at 0 and −0.01 eV at −1. In that cell they and the perfect crystal were last relaxed with four k-points in place of one, which by itself changed their energies by up to 0.01 eV, except that a state with a trapped or a widely spread carrier kept one, and takes that change from a state without it. DD-RSH-CAM wasn't run in that cell, and its energies at those charges are given the same changes. Any other charge takes the change of the nearest one that was repeated.", "As the Fermi level rises through the gap, the defect's charge seems to go from 0 to −1. (0/−1) isn't settled, and came out 2.15 eV above the valence-band top and 0.01 eV below the conduction-band bottom. No positive state was found to be stable in the gap (though the crossing (+2/0) lies only 0.09 eV inside the valence band).", "Counting from the valence-band top, the study from r²SCAN+rVV10's energies, in HSE06's gap of 2.0 eV, has no level in the gap.", "At a charge of 0, it has 2 As at 2.25 Å, where Se had 2 As at 2.38 to 2.41 Å. At a charge of −1, with one unpaired electron, it has 2 As at 2.23 to 2.30 Å, where Se had 2 As at 2.38 to 2.41 Å.", "At a charge of +2 it can rearrange, but the best such structure that was found misses being stable by 0.18 eV where it comes nearest: it has 1 Se at 2.21 Å and 2 As at 2.35 to 2.51 Å, where Se had 2 As at 2.38 to 2.41 Å, and lies 0.6 Å off the site, and one Se atom has moved 0.9 Å towards the defect's site.", "The defect's own relaxation in DD-RSH-CAM gained 0.05 eV at +2, 0.00 eV at 0, 0.02 eV at −1 and 0.03 eV at −2. At a charge of −1 a carrier has a wide orbital, which in so small a cell gains up to 0.18 eV too much by exchange with itself, so it may be bound that much less."]}, "run_times": ["HSE06 single point, with a search for lower states, in our DFT code (60 atoms): 222 s on 8 vCPUs (AMD EPYC).", "HSE06 relaxation, with a search for lower states, in our DFT code (60 atoms): 16 s on one H200.", "HSE06 band edges of the host in our DFT code (20 atoms): 18 s on 16 vCPUs (AMD EPYC).", "HSE06 relaxation of the host's own cell in our DFT code (20 atoms): 133 s on 8 vCPUs (Intel Xeon).", "HSE06 band edges of the host in our DFT code (20 atoms): 52 s on 8 vCPUs (AMD EPYC).", "HSE06 relaxation, with a search for lower states, in our DFT code, 4 runs (60 atoms): 371 to 1,271 s each on 8 vCPUs (AMD EPYC, Intel Xeon).", "DD-RSH-CAM single point, with a search for lower states, in our DFT code (60 atoms): 384 s on 8 vCPUs (AMD EPYC).", "DD-RSH-CAM relaxation, with a search for lower states, in our DFT code, 5 runs (60 atoms): 313 to 2,346 s each on 8 vCPUs (AMD EPYC, Intel Xeon).", "DD-RSH-CAM band edges of the host in our DFT code (20 atoms): 24 s on 16 vCPUs (AMD EPYC).", "DD-RSH-CAM relaxation of the host's own cell in our DFT code (20 atoms): 84 s on 8 vCPUs (AMD EPYC).", "DD-RSH-CAM band edges of the host in our DFT code (20 atoms): 127 s on 8 vCPUs (Intel Xeon).", "HSE06 single point of a reference in our DFT code, 2 runs (3 to 32 atoms): 17 to 44 s each on 8 vCPUs (AMD EPYC).", "r²SCAN+rVV10 single point, with a search for lower states, in our DFT code, 2 runs (60 atoms): 83 to 85 s each on 8 vCPUs (AMD EPYC).", "r²SCAN+rVV10 single point of a reference in our DFT code, 2 runs (3 to 32 atoms): 3 to 9 s each on 8 vCPUs (AMD EPYC, Intel Xeon)."]}